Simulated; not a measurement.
{"formula": "CdZnS2", "space_group": "Pna2_1", "property": "point defect", "of": {"defect": "F on S's site", "site": ["S", "4a", 0.0678, 0.6115, 0.6402]}, "method": {"name": "r²SCAN supercell at one k-point, searched from several starting structures in PBEsol, corrected for its size, and set against HSE06's band edges", "program": "VASP 6.6.1, with our DFT code for the band edges and the permittivity, and pydefect 0.10.1 for the correction"}, "notes": ["The remaining notes are on the crystal's structure and ground state.", "The gap in r²SCAN is typically 20 to 30% too narrow, by our tests."], "caution": "Some of these results are doubtful; see the notes after them.", "structure": {"cell": {"a": 6.866, "b": 7.988, "c": 6.5}, "sites": [["Cd", "4a", 0.0876, 0.1235, 0], ["Zn", "4a", 0.0781, 0.6261, -0.0003], ["S", "4a", 0.0678, 0.6115, 0.6402], ["S", "4a", 0.097, 0.1386, 0.6083]], "relaxed_in": "r²SCAN", "starting_structure": "a calculated one from the Alexandria database"}, "values": {"host_band_gap_eV": 2.69, "stable_charges": null, "transition_levels": [{"charges": "+1/0", "above_valence_band_eV": null, "below_conduction_band_eV": null}, {"charges": "0/-1", "above_valence_band_eV": null, "below_conduction_band_eV": null}], "formation_energy_with_fermi_level_at_valence_band_top_eV": {"+1": -0.74, "0": null, "-1": 3.6}, "formation_energy_with_fermi_level_in_mid_gap_eV": null, "growth_for_these_energies": {"favours_the_defect": "most", "chemical_potentials_from_elements_at_0_K_eV": {"F": -3.74, "S": -1.62}, "in_equilibrium_with": ["the phases into which the crystal would decompose, in its place", "elemental Cd", "solid CdS from the Materials Project", "solid CdF₂ from the Materials Project"]}, "unpaired_electrons": {"+1": 0, "0": 1, "-1": 0}}, "ground_state": {"method": "r²SCAN", "program": "our DFT code", "energy_above_hull_meV_per_atom": 6, "magnetic_order": "none"}, "notes_on_the_results": {"notes": ["Charges from +1 to −1 were calculated, in a supercell of 48 atoms whose images lie 9.5 Å apart. There, at one mean-value k-point, away from Γ, VASP relaxed 14 defect structures with PBEsol, and then, with r²SCAN, the best at each charge that the defect held. A relaxation stops, often at its first step in the second functional, once it is predicted to gain under 4 meV more in the first or 8 meV in the second, and that gain is counted. One that runs out of steps may have up to 50 meV left. The size correction (after Kumagai and Oba) uses a static permittivity of 8.6 to 9.2 by axis. Of two sites it is on the one that is lowest at a charge of +1, by 0.07 eV in PBEsol. Its other charges were started only there, and on another site its levels may differ.", "Aligned by the mean electrostatic potential, HSE06's valence-band top lies 0.42 eV below r²SCAN's, and its conduction-band bottom 0.18 eV above r²SCAN's, whose gap is 2.08 eV with the supercell's settings. Unless it is said below, a deep level stays put while those edges move, so its depth changes by that edge's shift.", "At a charge of +1, it has 1 Zn at 2.13 Å and 2 Cd at 2.38 Å, where S had 2 Zn at 2.34 Å and 2 Cd at 2.54 Å (of which 1 Zn is now 3.46 Å away), and lies 0.6 Å off the site. At a charge of −1, it has 2 Zn at 2.00 Å, where S had 2 Zn at 2.34 Å and 2 Cd at 2.54 Å (of which 2 Cd are now 2.88 Å away), and lies 1.1 Å off the site. At a charge of 0 the defect has the localised electron. It is shared by two Cd, which close from 3.94 to 3.18 Å and hold 21% of its orbital each.", "These energies put the crystal 6 meV per atom above its competing phases of other formulas, which is within the functional's error, so it is taken as level with them, which narrows the chemical potentials' range or fixes them.", "The following capture's numbers are only for information, and aren't settled, since the energy of one of its two charges isn't. At a charge of 0 the defect can capture a hole from the valence-band top, which frees 2.12 eV. The atoms then move, by 9.6 amu^½ Å in mass-weighted distance, and give 1.09 eV to phonons, so the emission peaks at 1.02 eV. Of that relaxation, 0.13 eV is the correction for the cell's size, mostly for the ions' polarisation beyond it. The motion and its forces are only those within the cell. By the forces that set off that motion, the phonons' mean energy is 19 meV, and so the Huang–Rhys factor is 59. That makes the band 0.34 eV wide at half its height in the cold, and 0.57 eV at 300 K. The two states' parabolas cross 0.24 eV up, which is the classical barrier to capture without light. Any error in HSE06's gap passes into these energies.", "At a charge of 0 the electron is loosely trapped. In our tests such ones came out up to 1.1 eV deeper than in HSE06, so that charge's energy and levels aren't settled. That charge may be the lowest in mid-gap, so the energy there isn't settled.", "These numbers aren't settled, and are only for information. The charges that came out stable are +1, 0 and −1. With the Fermi level at the valence-band top, the formation energy came out at 1.38 eV at a charge of 0. A localised carrier's energy is from an orbital of the distorted cell without it, and moves with its band edge from r²SCAN to HSE06. Counted from the valence-band top, the runs put the level (+1/0) at 2.12 eV and the level (0/−1) at 2.23 eV. In mid-gap the formation energy came out at 0.61 eV.", "F₂ is taken as no richer than at 1000 K and 1 bar, and all else is at 0 K. With the Fermi level less than 0.74 eV above the valence-band top its energy is below zero, so it would form until it had pushed the Fermi level back.", "Only the nearest neighbours are listed, so longer bonds may be left out. HSE06 often makes so wide a gap too narrow, by a few tenths of an eV or, in the widest, by over 2 eV, so levels may lie further from one edge or both than is given, and one just inside the true gap may be missed. The edges' error also passes into the formation energies of charged states, and of those with a shallow or localised carrier."], "on_the_method": {"known_error": "Twenty donors' levels were 0.15 eV from measured ones on average, but the seven deeper than 0.1 eV were 0.4 off and the worst 1.4; formation energies were 0.5 eV off for Schottky and Frenkel pairs, nearly all in halides, and a like calculation of neutral oxygen vacancies was 0.8 eV off."}}, "run_times": {"this_property": ["Our DFT code, r²SCAN single point (16 atoms, 36 k-points): 22 s on 4 vCPUs (AMD EPYC).", "Our DFT code, HSE06 single point (16 atoms, 36 k-points): 91 s on 16 vCPUs (AMD EPYC).", "Our DFT code, r²SCAN single point with band energies (16 atoms, 54 k-points, bands at 4 k-points): 28 s on 4 vCPUs (AMD EPYC).", "Our DFT code, r²SCAN DFPT Γ-point phonons, permittivity and Born charges with their ground state (16 atoms, 48 k-points, 150-point k-mesh for the density and further k-points of its own for the field's response): 2.8 min on 16 vCPUs (AMD EPYC).", "pydefect, finite-size charge corrections, 18 runs: 2 to 3 s each on 4 vCPUs (AMD EPYC), summing to 44 s.", "Its runs, timed or not, include those on the perfect crystal, and any on an element, but not those behind its hull of competing phases."]}}